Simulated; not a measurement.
{"formula": "Eu2PdSi3", "space_group": "P6/mmm", "property": "plasma frequency and Fermi velocity", "method": {"name": "r²SCAN", "program": "The DFT code and BoltzTraP2 26.3.1", "known_error": "In our tests on 28 metals, its plasma frequencies missed the measured ones by 13% in the median and were mostly too high, most of all in the magnets Fe and FeSn, at 1.7 and 2.6 times the measured."}, "notes": ["BoltzTraP2 interpolated the bands from 3100 irreducible k-points. The sums over the Fermi surface are at 300 K, without spin–orbit coupling. The plasma frequency is Drude's, unscreened. All electrons are taken to have one mean free path λ, which isn't calculated. Correlations that make electrons heavier are left out.", "These are the figures of the magnetic order that is given, and can change much with that order.", "The remaining notes are on the crystal's structure and ground state.", "r²SCAN puts Eu's filled 4f levels too high, which narrows the gap of a compound of divalent Eu or closes it, and its volume can be 5% too small.", "r²SCAN can choose the wrong magnetic order in a metal."], "caution": "The crystal's structure or ground state is in some doubt; see the notes after the results.", "structure": {"cell": {"a": 8.283, "c": 4.321}, "sites": [["Eu", "1a", 0, 0, 0], ["Eu", "3f", 0.5, 0, 0], ["Pd", "2d", "1/3", "2/3", 0.5], ["Si", "6m", 0.1647, 0.3294, 0.5]], "relaxed_in": "r²SCAN", "starting_structure": "a measured one from the Crystallography Open Database"}, "values": {"plasma_frequency_eV": 2.3, "rms_fermi_velocity_1e5_m_per_s": 2.51, "resistivity_times_mean_free_path_1e-16_ohm_m2": 27.4, "lowest_plasma_frequency_eV": 2.15, "highest_plasma_frequency_eV": 2.58, "resistivity_times_mean_free_path_along_best_axis_1e-16_ohm_m2": 19.5, "resistivity_times_mean_free_path_along_worst_axis_1e-16_ohm_m2": 34.3, "spin_polarisation_of_current_percent": -14}, "ground_state": {"method": "r²SCAN", "program": "dft", "energy_above_hull_meV_per_atom": 0, "magnetic_order": "ferrimagnetic"}, "notes_on_the_results": {"notes": ["The plasma frequency is 2.15 eV in the ab plane and 2.58 along c, with a root mean square of 2.30.", "The resistivity times λ is 34.3 × 10⁻¹⁶ Ω m² in the ab plane and 19.5 along c, with a harmonic mean of 27.4.", "The mean plasma frequency is 1.51 eV for the majority spin and 1.73 eV for the minority spin, which add in squares. In these sums the two spins have 0.54 and 0.15 states per eV and atom, with root-mean-square velocities of 1.86 and 4.06 × 10⁵ m/s. With one relaxation time, the current's spin polarisation is 14%, in favour of the minority spin.", "The remaining notes are on the crystal's structure and ground state.", "Learned potentials relaxed some other structures of this formula and put them higher, and DFT didn't calculate them, so one may still be lower."]}, "run_times": {"this_property": ["r²SCAN single point with band energies, 20 runs (12 atoms, 432 k-points, spin-polarised): from 22 s (bands at 80 k-points) to 56 s (bands at 443 k-points) on 16 vCPUs (AMD EPYC), summing to 14 min.", "BoltzTraP2, band interpolation and Boltzmann transport, 6 runs (12 atoms): from 11 s (37 bands, 42 irreducible k-points) to 3.0 min (38 bands, 3,100 irreducible k-points) on 4 vCPUs (AMD EPYC), summing to 4.5 min.", "Together these used 3.9 vCPU-hours."]}}